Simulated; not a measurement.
{"material": "amorphous Al₉₀Sc₁₀ oxide", "family": "amorphous high-κ oxides", "design": {"base": "Al", "second": "Sc", "second_percent": 10, "third": null, "third_percent": 0, "fourth": null, "fourth_percent": 0, "nitrogen": 0}, "nominal_atomic_percent": {"Al": 36.0, "O": 60.0, "Sc": 4.0}, "method": "One cell of this glass, which learned potentials quenched from the melt and DFT then relaxed. One cell's values scatter about the glass's. Springs kept the hot anions from pairing. So fast a quench leaves more disorder than a real glass has, and the composition may really crystallise or unmix. VASP then calculated the cells in r²SCAN+rVV10 at one k-point, without spin. A cell counts as relaxed if no force is over 0.15 eV/Å. A learned potential proposes how the ions follow a strain or a field, and directions in which it slides are pinned. That can leave one cell's modulus a fifth too high. The moduli are Voigt's averages, an upper bound. Neighbours are counted within 1.32 times the cation's usual distance to its three nearest anions, and their means are over the cations. The mean bond length averages each kind of bond's median. The formation energy is from the elements' crystals and molecules, whose runs had their own cutoff and k-meshes, with no correction. The electrons' responses are plain r²SCAN's. The spectrum is of independent electrons on a finer mesh, with the empty bands raised by HSE06's shift. Tauc's line is fitted where α is 30,000 to 200,000 per cm, and no gap is given where it ends well below the cells' lowest transitions. The index is at 633 nm, from ε∞ in a finite field, with that spectrum's dispersion.", "check_against_measurements": {"summary": "Against measurements on dense films and bulk glasses of oxides and oxynitrides, this method's mean error, and its root-mean-square error in a change, were: density 1% low and 5% (45 cases); Young's modulus 18% low and 21% (29 cases); index 1% high and 3% (34 cases); dielectric constant κ 3% low and 37% (76 cases); Tauc gap 13% low and 23% (31 cases, and 1 with no value). Over amorphous materials of all sorts, they were 1% high and 2% for 50 bond lengths, and 1% high and 13% for 53 coordination numbers. No formation energy or thermal conductivity was compared.", "properties": {"density": {"bar": "met", "least_change_taken_as_resolved": "12%"}, "Young's modulus": {"bar": "missed, with an error in a change of 21% (23% among films), against a bar of 11% and 64% for predicting no change", "least_change_taken_as_resolved": "26%"}, "refractive index": {"bar": "missed, with an error in a change of 4.1% among films, against a bar of 3.5% and 19% for predicting no change", "least_change_taken_as_resolved": "7%"}, "dielectric constant κ": {"bar": "missed, with an error in a change of 37% (45% among films), against a bar of 15% and 90% for predicting no change", "least_change_taken_as_resolved": "57%"}, "Tauc gap": {"bar": "missed, with an error in a change of 23%, against a bar of 9% and 39% for predicting no change", "least_change_taken_as_resolved": "26%"}, "mean bond length": {"bar": "missed, with an error in a change of 2.7% among films, against a bar of 2% and 22% for predicting no change", "least_change_taken_as_resolved": "4%"}, "mean coordination number": {"bar": "missed, with an error in a change of 13% (15% among films), against a bar of 10% and 69% for predicting no change", "least_change_taken_as_resolved": "17%"}}}, "atoms_in_the_cell": {"Al": 36, "O": 60, "Sc": 4}, "density_g_per_cm3": 3.193, "youngs_modulus_gpa": 150.565, "mean_coordination": 4.65, "mean_bond_length_angstrom": 1.845, "formation_energy_ev_per_atom": -3.283, "static_dielectric_constant": 8.377, "refractive_index": 1.711, "tauc_gap_ev": 6.262, "bulk_modulus_gpa": 101.97, "shear_modulus_gpa": 60.039, "electronic_dielectric_constant": 2.882, "hse06_gap_between_levels_at_gamma_ev": 5.569, "failures": [], "structure_from_the_learned_potential": {"cubic_cell_side_angstrom": 10.341, "positions_angstrom": {"Al": [[1.983, 7.466, 1.229], [4.707, 3.943, 4.907], [4.321, 1.408, 1.311], [3.115, 8.238, 8.919], [1.917, 10.317, 0.297], [7.268, 5.147, 0.331], [8.02, 2.694, 8.408], [7.947, 10.164, 7.605], [1.017, 1.823, 8.002], [3.397, 3.509, 9.54], [0.725, 4.755, 0.195], [9.255, 6.565, 5.204], [0.114, 9.176, 9.01], [2.199, 2.882, 2.146], [7.946, 3.675, 5.238], [7.151, 7.843, 9.385], [4.286, 6.175, 0.116], [4.426, 9.737, 6.365], [0.351, 9.929, 6.068], [5.552, 9.842, 3.765], [9.943, 4.39, 7.428], [5.94, 1.696, 6.408], [4.524, 6.799, 3.173], [0.999, 6.56, 7.774], [8.301, 0.748, 4.528], [5.701, 1.258, 9.166], [7.942, 10.044, 1.706], [5.284, 8.941, 0.819], [3.411, 1.155, 4.295], [8.405, 2.789, 1.065], [5.557, 4.085, 2.242], [2.426, 8.396, 4.489], [10.34, 8.661, 3.63], [6.742, 7.913, 6.246], [2.585, 4.053, 6.636], [3.999, 6.596, 6.434]], "O": [[9.955, 6.126, 6.753], [5.116, 5.134, 3.645], [4.33, 0.448, 2.847], [6.256, 3.159, 5.246], [4.156, 2.993, 2.313], [7.171, 0.112, 3.315], [1.911, 1.554, 3.461], [2.406, 5.908, 6.979], [8.945, 2.398, 4.543], [9.035, 8.15, 9.427], [2.453, 2.976, 8.128], [3.066, 9.886, 5.16], [5.58, 0.345, 0.492], [2.679, 6.827, 9.881], [3.497, 6.606, 1.775], [8.589, 5.07, 4.497], [0.904, 8.413, 5.354], [3.606, 7.096, 4.697], [8.642, 1.124, 1.107], [9.809, 10.214, 4.544], [5.626, 8.887, 5.311], [5.218, 7.663, 9.897], [4.379, 4.93, 9.111], [0.884, 8.835, 0.419], [9.64, 9.8, 7.483], [7.176, 8.739, 0.682], [0.644, 6.241, 1.205], [6.968, 8.728, 7.83], [9.838, 2.704, 8.293], [5.019, 0.902, 5.142], [8.181, 4.0, 7.021], [5.255, 8.372, 2.618], [4.575, 2.336, 10.049], [7.533, 0.991, 8.841], [7.667, 3.557, 9.922], [0.425, 5.21, 8.862], [1.738, 8.459, 2.859], [2.261, 3.93, 0.514], [3.386, 9.366, 10.31], [0.844, 3.826, 6.247], [5.042, 0.522, 7.63], [4.316, 4.703, 6.431], [1.091, 3.919, 3.164], [8.211, 7.898, 5.419], [7.154, 6.058, 9.146], [1.059, 0.457, 9.162], [3.265, 2.92, 5.169], [5.829, 6.494, 6.635], [8.34, 5.981, 1.405], [7.515, 0.775, 6.155], [1.095, 1.141, 6.374], [10.073, 6.889, 3.67], [5.617, 5.302, 0.995], [9.878, 3.769, 1.056], [3.879, 8.259, 7.308], [7.174, 3.477, 2.139], [1.375, 8.23, 8.19], [6.154, 2.754, 7.876], [2.502, 1.401, 1.051], [9.255, 9.031, 2.3]], "Sc": [[0.712, 2.539, 4.677], [9.773, 5.104, 2.739], [6.002, 4.883, 7.861], [9.371, 7.6, 0.972]]}}, "structure_relaxed_by_dft": {"cubic_cell_side_angstrom": 10.316, "positions_angstrom": {"Al": [[1.981, 7.445, 1.234], [4.683, 3.922, 4.877], [4.312, 1.403, 1.313], [3.128, 8.211, 8.91], [1.904, 10.296, 0.314], [7.256, 5.13, 0.314], [8.002, 2.679, 8.381], [7.932, 10.136, 7.589], [1.017, 1.82, 7.989], [3.395, 3.505, 9.516], [0.732, 4.751, 0.193], [9.234, 6.565, 5.185], [0.115, 9.158, 8.992], [2.192, 2.882, 2.141], [7.916, 3.672, 5.216], [7.13, 7.821, 9.356], [4.274, 6.152, 0.117], [4.403, 9.713, 6.356], [0.368, 9.896, 6.061], [5.536, 9.825, 3.762], [9.913, 4.384, 7.406], [5.916, 1.689, 6.392], [4.527, 6.784, 3.172], [0.989, 6.556, 7.754], [8.283, 0.747, 4.52], [5.687, 1.258, 9.148], [7.909, 10.022, 1.694], [5.262, 8.917, 0.818], [3.389, 1.145, 4.286], [8.403, 2.774, 1.056], [5.565, 4.069, 2.241], [2.413, 8.366, 4.48], [10.308, 8.654, 3.621], [6.722, 7.899, 6.225], [2.572, 4.048, 6.617], [3.986, 6.571, 6.415]], "O": [[9.923, 6.115, 6.733], [5.12, 5.125, 3.636], [4.31, 0.437, 2.838], [6.231, 3.144, 5.229], [4.156, 2.985, 2.329], [7.151, 0.123, 3.305], [1.899, 1.545, 3.442], [2.395, 5.893, 6.964], [8.92, 2.396, 4.533], [9.019, 8.119, 9.395], [2.448, 2.971, 8.111], [3.035, 9.858, 5.163], [5.574, 0.344, 0.496], [2.666, 6.805, 9.861], [3.499, 6.591, 1.775], [8.554, 5.076, 4.487], [0.889, 8.371, 5.341], [3.595, 7.073, 4.684], [8.649, 1.109, 1.096], [9.798, 10.2, 4.538], [5.605, 8.868, 5.298], [5.195, 7.641, 9.866], [4.37, 4.924, 9.078], [0.876, 8.814, 0.422], [9.622, 9.783, 7.466], [7.156, 8.717, 0.669], [0.646, 6.222, 1.209], [6.944, 8.708, 7.807], [9.814, 2.697, 8.267], [4.995, 0.892, 5.13], [8.156, 3.986, 6.998], [5.258, 8.35, 2.616], [4.578, 2.344, 10.038], [7.51, 0.98, 8.823], [7.655, 3.542, 9.893], [0.421, 5.202, 8.839], [1.73, 8.442, 2.849], [2.272, 3.936, 0.518], [3.379, 9.339, 10.311], [0.833, 3.823, 6.227], [5.007, 0.522, 7.621], [4.302, 4.686, 6.402], [1.087, 3.912, 3.162], [8.195, 7.903, 5.401], [7.136, 6.042, 9.111], [1.056, 0.464, 9.151], [3.239, 2.9, 5.157], [5.814, 6.478, 6.61], [8.325, 5.957, 1.389], [7.489, 0.767, 6.139], [1.107, 1.135, 6.365], [10.036, 6.883, 3.642], [5.61, 5.271, 0.981], [9.871, 3.751, 1.043], [3.877, 8.23, 7.293], [7.181, 3.456, 2.14], [1.384, 8.223, 8.171], [6.136, 2.741, 7.858], [2.501, 1.413, 1.041], [9.213, 9.013, 2.3]], "Sc": [[0.711, 2.526, 4.669], [9.745, 5.091, 2.732], [5.997, 4.866, 7.828], [9.35, 7.585, 0.972]]}}, "run_times": ["melt and quench on the learned potential PET-MAD-S 1.6 (with VASP's single points, to correct its pressure), 6 runs (100 atoms): 3,145 to 6,702 s each on 4 vCPUs (AMD EPYC, Intel Xeon).", "r²SCAN+rVV10 relaxation in VASP, 6 runs (100 atoms): 224 to 351 s each on 16 vCPUs (AMD EPYC, Intel Xeon).", "r²SCAN response to a field in VASP, 4 runs (100 atoms): 936 to 1,339 s each on 16 vCPUs (AMD EPYC).", "r²SCAN+rVV10 force constants in VASP, 4 runs (100 atoms): 398 to 1,017 s each on 16 vCPUs (AMD EPYC, Intel Xeon).", "r²SCAN+rVV10 elastic constants in VASP, 6 runs (100 atoms): 614 to 1,135 s each on 16 vCPUs (AMD EPYC, Intel Xeon).", "HSE06 levels in VASP, 4 runs (100 atoms): 128 to 196 s each on 16 vCPUs (AMD EPYC).", "r²SCAN optical spectrum in VASP, 4 runs (100 atoms): 262 to 438 s each on 16 vCPUs (AMD EPYC, Intel Xeon)."]}